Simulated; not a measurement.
{"formula": "Rb2LiPuBr5", "space_group": "Cmc2_1", "property": "relaxed structure and formation energy", "method": {"name": "r²SCAN+U (U = 1 eV on Pu)", "program": "dft", "known_error": "On 18 oxides and halides of Np and Pu in our tests, each left out of the fit of its elements' energies, it missed measured formation enthalpies by 0.04 eV per atom on average, but, partly against estimated enthalpies, it put some halides 0.05 to 0.27 too low."}, "notes": ["A learned potential took the relaxation's first steps, and DFT finished it. No distortion of lower symmetry was looked for, except any that an order of spins or orbitals brings, so the crystal may be unstable against one.", "The values with spin–orbit coupling rest on a further run, with no atom moved and the spins started along c. All the others leave it out.", "The hull is built from a list of measured and predicted phases of these elements, in the same method. Most of those were relaxed by a learned potential and then loosely by DFT, which in a few left the potential's cell as it was.", "The energies of the metals with a U, and of O₂, F₂ and Cl₂, each have a shift that is fitted to measured formation enthalpies.", "The density takes Pu's mass number as 244.", "A label such as Rb1 counts that element's sites, in the structure's order.", "The formation energy is relative to bcc Rb, bcc Li, Pu's fitted energy and solid Br₂.", "Our list of phases has no other structure of this formula, so none was compared.", "In our tests, r²SCAN+U put plutonium's dihalides, Pu₂Cl₅ and Pu₂Br₅ 40 to 110 meV per atom below mixtures of the metal and the trihalide. That is doubtful, since a study of the phase diagram of Pu and PuCl₃ found no lower chloride (Los Alamos report LADC-5728).", "The moments on plutonium are the spins alone, without the orbital moment, which opposes the spin and is usually as large or larger. The real moments on plutonium, and their order, may be quite different, or they may vanish. With five 5f electrons plutonium's real moment is about 1 μB at most, and with six it is zero, so a larger spin here doesn't mean a larger real moment.", "Plutonium has no stable isotope, so this crystal is radioactive.", "Its two gaps alone don't show whether spin–orbit coupling has inverted the bands.", "The formation energy isn't corrected for spin–orbit coupling.", "In our tests on NpO₂ and PuO₂, the gap in r²SCAN+U was 0.9 to 1.4 eV too narrow (against the measured gaps in McCleskey et al., J. Appl. Phys. 113, 013515, 2013).", "With spin–orbit coupling a gap in r²SCAN+U is usually too narrow, unless the bands are inverted, so it needn't be nearer the real one than the gap without.", "r²SCAN+U can choose the wrong magnetic order, or give one to a crystal that really has none."], "caution": "Some of these results are doubtful; see the notes after them.", "structure": {"cell": {"a": 4.519, "b": 19.402, "c": 14.247}, "sites": [["Rb", "4a", 0, 0.1064, 0], ["Rb", "4a", 0, 0.128, 0.3544], ["Li", "4a", 0, 0.452, 0.2558], ["Pu", "4a", 0, 0.1977, 0.6595], ["Br", "4a", 0, 0.0409, 0.6703], ["Br", "4a", 0, 0.2919, 0.0169], ["Br", "4a", 0, 0.3169, 0.3047], ["Br", "4a", 0, 0.3506, 0.6747], ["Br", "4a", 0, 0.5058, 0.4106]], "relaxed_in": "r²SCAN+U (U = 1 eV on Pu)", "before_relaxation": {"source": "a calculated one from the Alexandria database", "space_group": "Cmc2_1", "cell": {"a": 4.476, "b": 19.864, "c": 14.582}, "sites": [["Rb", "4a", 0, 0.1035, 0], ["Rb", "4a", 0, 0.1263, 0.3551], ["Li", "4a", 0, 0.4429, 0.2437], ["Pu", "4a", 0, 0.2031, 0.6536], ["Br", "4a", 0, 0.0509, 0.6547], ["Br", "4a", 0, 0.2887, 0.015], ["Br", "4a", 0, 0.3121, 0.2932], ["Br", "4a", 0, 0.3516, 0.6732], ["Br", "4a", 0, 0.5, 0.3942]]}}, "values": {"formation_energy_eV_per_atom": -1.91, "energy_above_hull_meV_per_atom": 0, "band_gap_eV": 0.56, "gap_is_direct": true, "least_direct_gap_eV": 0.56, "density_g_per_cm3": 4.37, "volume_Å3_per_atom": 34.7, "magnetic_order": "ferromagnetic", "kind_of_order_is_decided_in_this_method": false, "net_moment_μB_per_formula_unit": 6.0, "band_gap_with_spin_orbit_eV": 0.2, "dimensions_of_bonding": 3, "is_polar": true, "nearest_neighbours_Å": {"Li–Br": 2.44, "Pu–Br": 2.97, "Rb–Br": 3.37}, "neighbours": {"Rb1": "8 Br at 3.39 to 3.88 Å", "Rb2": "8 Br (7 at 3.37 to 3.73 and 1 at 4.20 Å) [1 more Br at 4.81 Å]", "Li": "4 Br (1 at 2.44, 2 at 2.57 and 1 at 2.71 Å) [LiBr₄, with angles of 100, 114 and 123°]", "Pu": "6 Br at 2.97 to 3.08 Å [PuBr₆ octahedron, angles 83 to 96°]", "Br1": "2 Li at 2.57 Å (123° apart), 1 Pu at 3.05 Å and 2 Rb at 3.75 and 4.20 Å", "Br2": "2 Pu at 3.04 Å (96° apart) and 3 Rb (2 at 3.59 and 1 at 3.61 Å)", "Br3": "1 Li at 2.71 Å, 2 Pu at 3.08 Å and 3 Rb (1 at 3.73 and 2 at 3.88 Å)", "Br4": "1 Pu at 2.97 Å and 4 Rb (2 at 3.44 and 2 at 3.46 Å)", "Br5": "1 Li at 2.44 Å and 4 Rb (2 at 3.37 and 2 at 3.39 Å)"}, "shortest_distances_of_other_pairs_Å": {"Li–Pu": 3.93}, "lowest_mixture_of_other_formulas": [{"formula": "Rb2LiBr3", "space_group": "Pnma", "share_of_atoms": 0.4, "formation_energy_eV_per_atom": -1.912, "structure_is_from": "Alexandria"}, {"formula": "RbPu2Br6", "space_group": "P-31m", "share_of_atoms": 0.4, "formation_energy_eV_per_atom": -2.008, "structure_is_from": "Alexandria"}, {"formula": "RbLiBr2", "space_group": "Cmcm", "share_of_atoms": 0.178, "formation_energy_eV_per_atom": -1.871, "structure_is_from": "the Materials Project"}, {"formula": "Pu", "share_of_atoms": 0.022}], "energy_above_that_mixture_meV_per_atom": -9}, "notes_on_the_results": {"notes": ["Through its 4 Br, Li shares edges with 2 Pu, and corners with 2 Li (Li–Br–Li 123°). Through its 6 Br, Pu shares edges with 2 Li and 2 Pu. That count leaves out Rb.", "The lowest calculated mixture of competing phases rests on the fitted energy of Pu, with which that metal's compounds can be off by 1 eV for each of its atoms. Alloys and other metal-rich compounds of Pu are left out in r²SCAN+U, and one of them might lower the mixture.", "The magnetic order is undecided, since the lowest states are too close to rank with confidence.", "Occupations of the f shells' natural orbitals, out of 1 for each spin, with U = 1 eV on Pu: Pu, majority 1.00 × 3, 0.99 × 2, 0.97, 0.02 and minority 0.02, 0.01 × 5, 0.00. These 5f orbitals are found without spin–orbit coupling, which would mix them, so the real states are combinations of them.", "The electrons with a U may settle in several states, and this is the lowest that a search found in this cell.", "The band gap is direct, at the zone-boundary point k = (0, 1, 0). Both edges of the gap belong to the majority spin. The valence bands are as high at Γ, to within 0.01 eV. Here k is in the reciprocal axes of the conventional cell."]}, "run_times": {"relaxation_and_ground_state": ["The learned potential PET-OMat, first guess at the structure, which DFT may not use (18 atoms): 11 s on 4 vCPUs (AMD EPYC).", "r²SCAN+U single point, 4 runs (18 atoms, spin-polarised): from 89 s (10 k-points, light settings) to 3.0 min (20 k-points) on 4 vCPUs (Intel Xeon), summing to 8.7 min.", "r²SCAN+U single point, 12 runs (spin-polarised): from 26 s (18 atoms, 48 k-points, light settings) to 3.3 min (18 atoms, 80 k-points) on 16 vCPUs, summing to 21 min.", "r²SCAN+U single point (72 atoms, 24 k-points, spin-polarised, light settings): 8.1 min on 32 vCPUs (Intel Xeon).", "r²SCAN+U search for the lowest filling of the orbitals, 2 runs (18 atoms, 5 k-points, spin-polarised, light settings): 75 s to 2.4 min each on 4 vCPUs (Intel Xeon).", "r²SCAN+U relaxation (18 atoms, 40 k-points, spin-polarised, 15 steps): 20 min on 16 vCPUs (Intel Xeon).", "r²SCAN+U single point with band energies, 3 runs (18 atoms, spin-polarised): from 73 s (20 k-points, bands at 8 k-points) to 3.0 min (80 k-points, bands at 66 k-points) on 16 vCPUs (Intel Xeon), summing to 6.7 min.", "r²SCAN+U+SOC single point with band energies, 2 runs (18 atoms, 20 k-points): 8.2 min (bands at 8 k-points) and 26 min (with a search for the band edges over many further k-points) on 16 vCPUs (Intel Xeon).", "Together these used 27 vCPU-hours."]}}